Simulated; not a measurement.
{"formula": "BaCu2(PO4)2", "space_group": "P-1", "property": "relaxed structure and formation energy", "method": {"name": "r²SCAN+U (U = 3 eV on Cu)", "program": "dft", "known_error": "On oxides, oxysalts and halides of mono- and divalent Cu in our tests, each left out of the fit of its elements' energies, it missed measured formation enthalpies by 0.02 eV per atom on average. Its competing phases and elements may have used one too. Put on one zero, their energies agreed within 0.13 meV per atom in nine of ten, but about one magnetic run in fifty ended in another state."}, "notes": ["The hull is built from a list of measured and predicted phases of these elements, in the same method. Most of those were relaxed by a learned potential and then loosely by DFT, which in a few left the potential's cell as it was.", "The energies of the metals with a U, and of O₂, F₂ and Cl₂, each have a shift that is fitted to measured formation enthalpies.", "A label such as Ba1 counts that element's sites, in the structure's order.", "The formation energy is relative to bcc Ba, Cu's fitted energy, black P (measured enthalpies usually start from red P or else from white P, which lies higher) and O₂'s fitted energy.", "Our list of phases has no other structure of this formula, so none was compared.", "In our tests on ten oxides and oxychlorides of divalent Cu, the gap in r²SCAN with a U missed measured ones by 0.4 eV on average, and was from 1.0 too narrow to 0.4 too wide.", "r²SCAN+U can choose the wrong magnetic order, or give one to a crystal that really has none."], "caution": "Some of these results are doubtful; see the notes after them.", "values": {"formation_energy_eV_per_atom": -2.268, "energy_above_hull_meV_per_atom": 8, "band_gap_eV": 2.35, "gap_is_direct": true, "least_direct_gap_eV": 2.35, "density_g_per_cm3": 4.15, "volume_Å3_per_atom": 14.0, "magnetic_order": "ferrimagnetic", "kind_of_order_is_decided_in_this_method": true, "net_moment_μB_per_formula_unit": 0.0, "dimensions_of_bonding": 3, "is_polar": false, "nearest_neighbours_Å": {"P–O": 1.51, "Cu–O": 1.9, "Ba–O": 2.72}, "neighbours": {"Ba1": "9 O at 2.72 to 3.23 Å [1 more O at 3.42 Å]", "Ba2": "10 O (8 at 2.72 to 2.93 and 2 at 3.43 to 3.50 Å) [1 more O at 4.01 Å]", "Cu1, Cu2 and Cu4": "5 O at 1.90 to 2.20 Å", "Cu3": "5 O (4 at 1.93 to 1.97 and 1 at 2.44 Å)", "P1, P2, P3 and P4": "4 O at 1.51 to 1.57 Å", "O1, O6, O7, O11, O13 and O16": "1 P at 1.51 to 1.55 Å, 1 Cu at 1.94 to 2.13 Å (P–O–Cu 93 to 143°) and 1 Ba at 2.72 to 2.85 Å", "O2 and O4": "1 P at 1.52 to 1.53 Å, 1 Cu at 1.99 to 2.20 Å (P–O–Cu 127 to 139°) and 2 Ba (1 at 2.72 to 2.79 and 1 at 3.23 to 3.43 Å)", "O3, O14 and O15": "1 P at 1.55 to 1.57 Å, 1 Cu at 1.95 to 1.98 Å (P–O–Cu 103 to 130°) and 2 Ba at 2.79 to 2.93 Å", "O5 and O9": "1 P at 1.57 Å and 2 Cu at 1.92 to 2.12 Å", "O8 and O12": "1 P at 1.54 to 1.56 Å and 2 Cu (1 at 1.90 to 1.93 and 1 at 2.18 to 2.44 Å)", "O10": "1 P at 1.56 Å, 1 Cu at 1.96 Å (P–O–Cu 98°) and 2 Ba at 2.72 and 3.07 Å"}, "shortest_distances_of_other_pairs_Å": {"Ba–P": 3.42, "Cu–Cu": 3.44, "Ba–Cu": 3.73}, "lowest_mixture_of_other_formulas": [{"formula": "BaCuP2O7", "space_group": "P-1", "share_of_atoms": 0.846, "formation_energy_eV_per_atom": -2.542, "structure_is_from": "the Materials Project"}, {"formula": "CuO", "space_group": "C2/c", "share_of_atoms": 0.154, "formation_energy_eV_per_atom": -0.813, "structure_is_from": "the Materials Project"}], "energy_above_that_mixture_meV_per_atom": 8}, "structure": {"cell": {"a": 9.244, "b": 9.316, "c": 10.542, "alpha": 106.98, "beta": 101.45, "gamma": 115.34}, "sites": [["Ba", "2i", 0.2296, 0.2531, 0.023], ["Ba", "2i", 0.2602, 0.2574, 0.5028], ["Cu", "2i", 0.0155, 0.6651, 0.3046], ["Cu", "2i", 0.1384, 0.7944, 0.8121], ["Cu", "2i", 0.4126, 0.7435, 0.2097], ["Cu", "2i", 0.468, 0.8098, 0.7001], ["P", "2i", 0.2079, 0.9249, 0.1426], ["P", "2i", 0.2113, 0.9281, 0.6319], ["P", "2i", 0.2892, 0.5545, 0.3649], ["P", "2i", 0.3019, 0.5802, 0.8732], ["O", "2i", 0.0655, 0.7959, 0.1706], ["O", "2i", 0.0601, 0.8444, 0.4903], ["O", "2i", 0.1282, 0.9129, 0.9934], ["O", "2i", 0.1424, 0.3652, 0.3048], ["O", "2i", 0.1417, 0.6023, 0.8429], ["O", "2i", 0.1576, 0.9891, 0.7582], ["O", "2i", 0.2261, 0.3923, 0.7567], ["O", "2i", 0.2351, 0.6862, 0.3525], ["O", "2i", 0.2453, 0.7865, 0.66], ["O", "2i", 0.2887, 0.1195, 0.2503], ["O", "2i", 0.3491, 0.5738, 0.0191], ["O", "2i", 0.3717, 0.9097, 0.1596], ["O", "2i", 0.368, 0.0742, 0.6281], ["O", "2i", 0.4099, 0.5671, 0.2778], ["O", "2i", 0.4006, 0.6098, 0.5208], ["O", "2i", 0.4576, 0.7194, 0.8638]], "relaxed_in": "r²SCAN+U (U = 3 eV on Cu)", "before_relaxation": {"source": "a calculated one from the Materials Project", "space_group": "P-1", "cell": {"a": 9.354, "b": 9.389, "c": 10.702, "alpha": 106.93, "beta": 101.71, "gamma": 115.37}, "sites": [["Ba", "2i", 0.236, 0.2512, 0.0136], ["Ba", "2i", 0.2593, 0.2564, 0.5025], ["Cu", "2i", 0.0157, 0.6677, 0.3041], ["Cu", "2i", 0.1368, 0.7912, 0.8111], ["Cu", "2i", 0.4008, 0.7368, 0.2071], ["Cu", "2i", 0.4702, 0.813, 0.6989], ["P", "2i", 0.2029, 0.9233, 0.1405], ["P", "2i", 0.2113, 0.93, 0.6327], ["P", "2i", 0.287, 0.5562, 0.3653], ["P", "2i", 0.3048, 0.5802, 0.8716], ["O", "2i", 0.0597, 0.7957, 0.1678], ["O", "2i", 0.0624, 0.8477, 0.49], ["O", "2i", 0.124, 0.91, 0.991], ["O", "2i", 0.1378, 0.3723, 0.3181], ["O", "2i", 0.142, 0.5988, 0.8429], ["O", "2i", 0.1499, 0.9829, 0.7547], ["O", "2i", 0.2271, 0.3905, 0.7567], ["O", "2i", 0.238, 0.6914, 0.3507], ["O", "2i", 0.247, 0.7893, 0.6617], ["O", "2i", 0.2843, 0.1184, 0.2476], ["O", "2i", 0.3622, 0.5783, 0.0172], ["O", "2i", 0.3652, 0.9061, 0.158], ["O", "2i", 0.3669, 0.0813, 0.6346], ["O", "2i", 0.3966, 0.5554, 0.2707], ["O", "2i", 0.4086, 0.6188, 0.5189], ["O", "2i", 0.4562, 0.7186, 0.8585]]}}, "notes_on_the_results": {"notes": ["DFT reaches this structure both by itself and after a learned potential has taken the relaxation's first steps. No distortion of lower symmetry was looked for, except any that an order of spins or orbitals brings, so the crystal may be unstable against one.", "The relaxed crystal is itself among the listed phases, one from the Materials Project, and the Materials Project or the COD lists a sample in its space group.", "Its opposed Cu moments are equal, as in an antiferromagnet, and it counts as ferrimagnetic only because no symmetry relates their sites.", "Occupations of the d shells' natural orbitals, out of 1 for each spin, with U = 3 eV on Cu: Cu1, majority 1.00 × 3, 0.99 × 2 and minority 1.00 × 3, 0.99, 0.29; Cu2, majority 1.00 × 3, 0.99 × 2 and minority 1.00 × 3, 0.99, 0.31; Cu3, majority 1.00 × 2, 0.99 × 3 and minority 1.00 × 2, 0.99 × 2, 0.28; Cu4, majority 1.00 × 3, 0.99 × 2 and minority 1.00 × 3, 0.99, 0.30.", "The electrons with a U may settle in several states, and this is the lowest that a search found in this cell.", "The band gap is direct, at a point near k = (−0.3, 0.47, 0.21). Both edges of the gap belong to the spin of the negative moments. The conduction bands are as low at the zone-boundary point k = (0.5, −0.5, 0), to within 0.01 eV. Here k is in the reciprocal axes of the conventional cell."]}, "run_times": {"relaxation_and_ground_state": ["The learned potential PET-MAD, first guess at the structure, which DFT may not use (52 atoms): 29 s on 4 vCPUs (AMD EPYC).", "r²SCAN+U single point, 59 runs: from 15 s (52 atoms, 18 k-points, light settings) to 3.1 min (104 atoms, 32 k-points, spin-polarised) on 16 vCPUs (AMD EPYC), summing to 46 min.", "r²SCAN+U search for the lowest filling of the orbitals, 3 runs (52 atoms, 8 k-points, spin-polarised, light settings): 38 s to 6.7 min each on 16 vCPUs (AMD EPYC), summing to 13 min.", "r²SCAN+U relaxation, 4 runs (spin-polarised): from 52 s (52 atoms, 12 k-points, 6 steps) to 2.5 min (104 atoms, 12 k-points, 6 steps) on 16 vCPUs (AMD EPYC), summing to 6.2 min.", "r²SCAN+U single point with band energies, 3 runs (52 atoms, 4×4×4 k-mesh, spin-polarised): from 82 s (bands at 15 k-points) to 3.6 min (bands at 99 k-points) on 16 vCPUs (AMD EPYC), summing to 7.0 min.", "Together these used 19 vCPU-hours."]}}